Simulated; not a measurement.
{"formula": "Na2CuRhCl6", "space_group": "R3", "property": "refractive index and optical absorption", "method": {"name": "r²SCAN by independent particles, moved to HSE06's gap, without excitons, local fields, phonons or spin–orbit coupling", "program": "dft", "known_error": "In our tests on 54 crystals with direct gaps over 1.2 eV, it missed the refractive index measured below the gap by 3% on average, while Abbe numbers were about a quarter too high, and absorption near the edge was often only half the measured."}, "notes": ["The onsets share the error of HSE06's gap. In our tests on 13 compounds of Ru, Rh or Os without moments, to which it gave under 2.3 eV, HSE06's gap was always wider than the measured one, by 0.35 eV on average.", "Coordinates of k are in the reciprocal axes of the conventional cell.", "The remaining notes are on the crystal's structure and ground state.", "r²SCAN binds monovalent Cu in halides too weakly against divalent Cu and the metal, by 0.3 to 0.5 eV for each Cu atom in our tests against measurement. So it makes the real CuCl, CuBr and CuI unstable, and halides with less Cu too stable.", "r²SCAN puts Cu's and Ag's filled d levels too high, so such a compound's gap is typically 1 to 2 eV too narrow, and can close."], "values": {"refractive_index_at_long_wavelengths": 2.44, "electronic_permittivity": 5.93, "refractive_index_at_589_nm": 3.4, "refractive_index_at_589_nm_by_polarisation": {"across c": 3.35, "along c": 3.5}, "birefringence_at_long_wavelengths": 0.043, "birefringence_at_589_nm": 0.15, "abbe_number": null, "onset_of_direct_absorption_at_1_per_μm_eV": 2.24, "onset_above_band_gap_eV": 0.31, "onset_of_direct_absorption_at_10_per_μm_eV": 2.27, "direct_absorption_at_589_nm_per_μm": 0, "efficiency_of_an_ideal_solar_cell_0.5_μm_thick_by_direct_absorption_percent": 14.8}, "structure": {"cell": {"a": 6.576, "c": 16.649}, "sites": [["Na", "3a", 0, 0, 0], ["Na", "3a", 0, 0, 0.4937], ["Cu", "3a", 0, 0, 0.2106], ["Rh", "3a", 0, 0, 0.7056], ["Cl", "9b", 0.0063, 0.4072, 0.4533], ["Cl", "9b", 0.0732, 0.7276, 0.2885]], "relaxed_in": "r²SCAN", "starting_structure": "a calculated one from the Alexandria database"}, "ground_state": {"method": "r²SCAN", "program": "dft", "energy_above_hull_meV_per_atom": 41, "magnetic_order": "none"}, "notes_on_the_results": {"notes": ["Every transition is moved up by 1.07 eV, which makes the least direct gap 2.24 eV, as in HSE06. The band gap in HSE06 is 1.92 eV, and without phonons nothing is absorbed between the two.", "The transition across r²SCAN's least direct gap, at a point near k = (0.42, −0.4, 0.86), is weak: its Kane energy 2|p|²/m is 0.11 eV, as a mean over polarisations (0.10 across c and 0.13 along c). No transition at that point up to 3.0 eV higher has a mean Kane energy of 1 eV. But absorption is strong just above that gap, so the transition across the least direct gap doesn't describe the edge.", "Up to 9 eV, the mean ε₂, smoothed by 0.1 eV, has peaks of 17 at 2.5 eV, 2.4 at 5.1 eV and 3.0 at 6.4 eV.", "The mean index doesn't rise from 656 nm to 486, where it is 2.99 and 2.75, so it has no Abbe number.", "Sunlight (AM1.5G) offers 16.5 mA/cm² above the band gap of 1.92 eV, of which a film 500 nm thick on a mirror, with no reflection at its front, absorbs 10.0 by direct transitions. With only the radiative loss of a perfect absorber with that gap, a film's efficiency would be 14.8%. With so indirect a gap a real film also absorbs with a phonon's help, as silicon does, and could be far more efficient."]}, "run_times": {"this_property": ["HSE06 single point with band energies (10 atoms, 4×4×4 k-mesh, bands at 1 k-point): 34 s on 16 vCPUs (Intel Xeon).", "r²SCAN single point with independent-particle optics (10 atoms, 162 k-points, 81-point k-mesh for the optics, 94 bands, k·p interpolation between the k-points): 37 s on 4 vCPUs (Intel Xeon).", "r²SCAN single point with independent-particle optics (10 atoms, 162 k-points, 1 k-point for the optics, 20 empty bands): 23 s on 4 vCPUs (Intel Xeon).", "Together these used 13 vCPU-minutes."]}}